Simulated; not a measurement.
{"formula": "SnTa3S6", "space_group": "P6_3/mcm", "property": "Seebeck coefficient against doping and temperature", "of": {"carriers": "electrons"}, "method": {"name": "Boltzmann equation at a constant relaxation time, on HSE06's bands with spin–orbit coupling, as our own script fitted them to its levels and r²SCAN's", "program": "The DFT code and BoltzTraP2 26.3.1", "known_error": "In our tests on five undoped semimetals at 300 K, it had the wrong sign in two, and missed the measured coefficients by 8 to 79 μV/K, while it gave another, Fe₂VAl, a false gap of about 1 eV. In later tests with the DFT code on ScAs and WSi₂, whose bands overlap by over 1 eV, it had the right signs, and missed their small coefficients by up to 7 μV/K. Our only test on a doped crystal whose bands overlap by over 0.1 eV in r²SCAN was Cu₃SbSe₄, which is really a semiconductor, and there it missed measured coefficients by up to 370 μV/K. Our checks add no k-points between the lines that a note describes, so a value can occasionally be off by several times what they show, above all where many bands cross near an edge, as in a supercell."}, "notes": ["Each mass is that of one parabolic band with as many electrons and the same conductivity or Seebeck coefficient. Those are of the electrons alone, and count the undoped crystal's own among them. The Seebeck mass is null where no such band was found.", "While one sign of carrier conducts, the coefficient depends on how the relaxation time changes with energy, and not on its length. The second set of values has scattering in proportion to the density of states, which in doped crystals missed measurements by more, nearly always falling short, and sometimes had the wrong sign. Among undoped semimetals it had the measured sign in CoSi, NbP, NbAs, TaAs and ScAs, but on r²SCAN's bands not in Fe₂VAl.", "Doping only moves the Fermi level in the static crystal's bands, which is crude at 10²¹ per cm³. Phonon drag and polarons are left out, and whether the crystal can be so doped or so heated isn't calculated."], "caution": "Some of these results are doubtful; see the notes after them.", "structure": {"cell": {"a": 5.791, "c": 14.584}, "sites": [["Sn", "2b", 0, 0, 0], ["Ta", "2a", 0, 0, 0.25], ["Ta", "4c", "1/3", "2/3", 0.25], ["S", "12k", 0.3351, 0, 0.1436]], "relaxed_in": "r²SCAN", "starting_structure": "a calculated one from the Materials Project"}, "values": {"net_doping_per_cm3": [1e+18, 1e+19, 1e+20, 1e+21], "seebeck_coefficient_microvolt_per_K": {"300 K": [10, 10, 10, 13], "600 K": [20, 20, 20, 25], "900 K": [28, 28, 29, 36]}, "seebeck_coefficient_with_scattering_by_density_of_states_microvolt_per_K": {"300 K": [0, 0, 0, -2], "600 K": [-2, -2, -1, -1], "900 K": [-4, -4, -3, 2]}, "seebeck_coefficient_by_axis_microvolt_per_K": {"a": {"300 K": [10, 10, 10, 13], "600 K": [20, 20, 20, 25], "900 K": [28, 28, 29, 36]}, "c": {"300 K": [4, 4, 4, 11], "600 K": [11, 11, 11, 20], "900 K": [22, 22, 23, 30]}}, "conductivity_over_relaxation_time_1e18_per_ohm_m_s": {"300 K": [130, 130, 130, 110], "600 K": [130, 130, 130, 110], "900 K": [130, 130, 120, 110]}, "conductivity_over_relaxation_time_by_axis_1e18_per_ohm_m_s": {"a": {"300 K": [190, 190, 190, 160], "600 K": [190, 190, 190, 160], "900 K": [190, 190, 180, 160]}, "c": {"300 K": [6.3, 6.3, 6.2, 5.7], "600 K": [6.2, 6.2, 6.1, 5.5], "900 K": [6.0, 6.0, 6.0, 5.3]}}, "undoped_seebeck_coefficient_microvolt_per_K": {"300 K": 10, "600 K": 20, "900 K": 28}, "undoped_seebeck_coefficient_with_scattering_by_density_of_states_microvolt_per_K": {"300 K": 0, "600 K": -2, "900 K": -4}, "undoped_seebeck_coefficient_by_axis_microvolt_per_K": {"a": {"300 K": 10, "600 K": 20, "900 K": 28}, "c": {"300 K": 4, "600 K": 11, "900 K": 22}}, "undoped_conductivity_over_relaxation_time_1e18_per_ohm_m_s": {"300 K": 130, "600 K": 130, "900 K": 130}, "undoped_conductivity_over_relaxation_time_by_axis_1e18_per_ohm_m_s": {"a": {"300 K": 190, "600 K": 190, "900 K": 190}, "c": {"300 K": 6.3, "600 K": 6.2, "900 K": 6.0}}, "undoped_carriers_of_each_sign_per_cm3": {"300 K": 2.9e+21, "600 K": 2.9e+21, "900 K": 2.9e+21}, "fermi_level_above_the_conduction_band_bottom_eV": {"300 K": [0.95, 0.95, 0.96, 1.05], "600 K": [0.95, 0.95, 0.96, 1.06], "900 K": [0.96, 0.96, 0.97, 1.07]}, "conductivity_mass_in_electron_masses": {"300 K": [2.1, 2.1, 2.2, 2.6], "600 K": [2.2, 2.2, 2.2, 2.6], "900 K": [2.2, 2.2, 2.2, 2.7]}, "seebeck_mass_in_electron_masses": {"300 K": [null, null, null, null], "600 K": [null, null, null, null], "900 K": [null, null, null, null]}, "overlap_of_these_bands_eV": 1.9}, "ground_state": {"method": "r²SCAN", "program": "dft", "energy_above_hull_meV_per_atom": 0, "magnetic_order": "none"}, "notes_on_the_results": {"notes": ["The bands are r²SCAN's, corrected by a fit to HSE06's own levels at 36 k-points. Near the edges the fit misses a point that is left out of it by about 6 meV, on average.", "The bands have an overlap of 1.90 eV, against an overlap of 1.61 eV in r²SCAN with spin–orbit coupling. A narrow gap or an overlap can change much with the method, and these results with it. HSE06 was made self-consistent on a thin k-mesh, which can widen a narrow gap by about 0.05 eV.", "The sums count the calculated bands' states within 1.2 eV of the band edges, with BoltzTraP2's limit on the Fermi function's argument (fd._FD_XMAX) set to 60. For the second set, our script finds the mean squared velocity at each energy in bins of 0.005 meV, on up to eight randomly shifted k-meshes.", "BoltzTraP2 interpolated the bands from 792 k-points that symmetry leaves distinct, and misses further points in and around the overlap by about 1 meV. The crystal's lattice planes lie up to 14.6 Å apart, so each k-point near a band edge was put on a line of 12 across the zone, at right angles to those planes. As a check, the sums were repeated with lines of half as many, and with a Fourier series that is smoother from one line to the next, and on a coarser mesh of the interpolated bands, each time with other random shifts. That changes the given tables of Seebeck coefficients and conductivities by 4% or less, with a coefficient's size taken as at least 86 μV/K and at most 500.", "If the real crystal has a gap, even HSE06 may leave it too narrow or closed, since the structure was relaxed without one, which can move the bonds that set it.", "The undoped crystal's own electrons and holes change the coefficient by 10 μV/K or more up to 10²¹ per cm³ at 300 K, up to 10²¹ at 600 K and up to 10²¹ at 900 K, and the second set's often at heavier doping and lower temperature too. Those values, of which some even have their sign reversed, hang on the overlap, and on giving electrons and holes the same relaxation time.", "The undoped values hang on the overlap, and the coefficient above all on the assumption that electrons and holes have the same relaxation time. At 600 and 900 K the two sets disagree even in its sign, so the bands alone don't settle it.", "The values without an axis are for grains of all orientations side by side. It can conduct under 5% as well along c as it does at best, so the coefficient there is of little use, and a few carriers of the other sign can set it.", "No doping that was calculated gives the coefficient the carriers' own sign, so they have no power factor."]}, "run_times": {"this_property": ["r²SCAN+SOC single point with band energies, 10 runs (20 atoms, 147 k-points): from 17 s (bands at 6 k-points) to 76 s (bands at 82 k-points) on 16 vCPUs (AMD EPYC), summing to 7.9 min.", "Gaussian-process model of a hybrid's correction to the bands, 3 runs: 2 s each on 4 vCPUs (AMD EPYC), summing to 6 s.", "HSE06+SOC single point with band energies, 5 runs (20 atoms, 18 k-points, bands at 6 k-points, light settings): 94 s to 1.9 min each on 32 vCPUs (AMD EPYC), summing to 8.8 min.", "r²SCAN+SOC single point with band energies, 5 runs (20 atoms, 147 k-points, bands at 80 k-points): 71 s to 3.2 min each on 16 vCPUs (Intel Xeon), summing to 12 min.", "BoltzTraP2, band interpolation and Boltzmann transport, 4 runs (20 atoms, 17 bands): from 20 s to 50 s (both of those: 792 irreducible k-points) on 4 vCPUs (AMD EPYC), summing to 2.4 min.", "Together these used 10 vCPU-hours."]}}